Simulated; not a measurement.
{"material": "amorphous SiO₂/largely crystalline HfO₂ with an oxide layer of 75% Mo and 25% Ta", "family": "dipole layers between amorphous silica and largely crystalline hafnia", "design": {"dopant": "Ta", "codopant": "Mo", "share": 75}, "added_cations_1e14_per_cm2": {"Mo": 5.44, "Ta": 1.81}, "method": "Learned potentials made this structure. NEP89 quenched the two films, and PET-MAD relaxed them, and then, with every mass set to 25 u, melted the middle of the stack at 5000 K, held it at 3200 K for 4.5 ps, cooled it to 1400 K in 9 ps and then to 100 K, and relaxed it. r²SCAN at 500 eV (PAW, Γ point, dipole correction) then relaxed it for up to 12 steps, towards 0.12 eV/Å. Atoms tagged 0 stayed where the potentials put them, and those tagged 2 moved as one body. The undoped stacks' and crystalline oxides' values were calculated beforehand in the DFT code, with the same PAW files. A threshold shift is the vacuum step of a blank, which is the same stack with a layer of HfO₂, less this stack's.", "check_against_measurements": "This method missed its check: for six elements, differences between mean shifts were 0.32 V off, where 0.25 was allowed and predicting no change gives 0.44. That supports a large change's direction, and not its size. The other quantities are unchecked. No measured shift was compared for Mo.", "limits": "There is no silicon channel, gate metal or fixed charge, and the layer was put at the interface by hand. The potentials have no explicit long-range electrostatics. PET-MAD's energies favour large dipoles more than r²SCAN's do, so it probably exaggerates differences between layers. The slab's free faces can set its gap. The melt's height is fixed by an assumed volume for each oxide, which the added thickness mostly repeats.", "note": "This is one small glass. Its step scatters from glass to glass by 0.6 to 1.2 V, depending on the layer, so only the mean of many is a prediction. A state's shares are as the DFT code divides it among the atoms, and another division would give other shares.", "zero_of_the_shifts": "The blank only adds HfO₂ to HfO₂, which should shift nothing, yet its vacuum step lies 0.26 ± 0.05 V from that of the stack with no layer, for an unknown cause. So the zero of these shifts is unsure by about that much, and those from the blank were mostly more negative than the measured ones.", "threshold_shift_of_all_cells_V": {"mean": -0.42, "standard_error": 0.08, "cells": 127, "mean_from_the_stack_with_no_layer": -0.156}, "r2SCAN": {"vacuum_step_hafnia_less_silica_eV": -1.986, "slab_gap_eV": 2.721, "highest_filled_state_shares": {"Si": 0.0, "O": 0.97, "Hf": 0.0, "Ta": 0.0, "Mo": 0.03}, "lowest_empty_state_shares": {"Si": 0.0, "O": 0.37, "Hf": 0.05, "Ta": 0.0, "Mo": 0.57}, "threshold_shift_V": 0.011, "largest_force_left_eV_per_angstrom": 0.109, "dopants": {"Mo": {"effective_coordination_number": 4.22, "oxygen_bond_angstrom": 1.805, "share_of_its_oxygens_on_Si": 0.04, "share_of_its_oxygens_on_Hf": 0.52}, "Ta": {"effective_coordination_number": 4.65, "oxygen_bond_angstrom": 1.905, "share_of_its_oxygens_on_Si": 0.1, "share_of_its_oxygens_on_Hf": 0.4}}, "Si_O_Si_bridges": 47, "oxygens_on_one_Si": 2, "O_O_bonds": 0}, "structure_from_the_learned_potentials": {"cell_angstrom": [10.5, 10.5, 31.0], "elements": "Si Si O O O Si O Si Si O O Si O O Si O O O O O O Si O O Si Si Si Si O O O Si O O O O Si O Si O O O O O Si O O O Si O O Si O Si O O Si O O O Si O Si O O O O O Si O Si O O O O Hf O Hf O Hf O O Hf O Hf Hf O O Hf O O O Hf O Hf O Hf O O O Hf O Hf O Hf Hf O Hf O O O O O O O O O O O O Hf O O O O Hf Hf O O Hf O O O Hf Hf Hf O Hf O O Hf O O O O O Ta Mo O O Mo O O O O O O Ta O O O Mo O O O O Mo O O Mo O Mo O O O", "tags": "0110110001000111101101101011110110011101111111001001001110100000110001002121111122221222211212122111112211122121112121212212121212222122211122111111111111111111111111111111111", "positions_angstrom": [[5.265, 9.789, 6.382], [7.532, 5.787, 9.383], [1.178, 6.0, 13.731], [4.364, 3.748, 6.787], [8.634, 5.378, 10.513], [1.327, 4.782, 12.718], [2.082, 4.79, 7.437], [4.171, 7.804, 8.395], [0.012, 1.104, 7.109], [3.812, 9.874, 12.038], [4.382, 6.175, 8.115], [0.307, 8.926, 6.117], [2.952, 1.602, 7.592], [9.309, 1.118, 17.466], [9.397, 8.416, 11.519], [8.165, 3.69, 13.207], [6.624, 5.57, 12.41], [5.263, 8.869, 7.759], [9.692, 3.077, 11.116], [9.424, 10.016, 11.721], [6.665, 4.502, 8.908], [3.969, 8.326, 11.593], [1.792, 2.931, 9.33], [0.81, 10.486, 6.22], [10.318, 0.196, 12.872], [8.231, 9.89, 6.354], [1.461, 7.521, 13.297], [6.677, 7.03, 11.763], [1.35, 0.395, 12.384], [2.746, 7.56, 12.307], [0.596, 0.721, 8.607], [6.77, 3.962, 12.459], [0.426, 3.594, 13.293], [3.448, 6.298, 5.746], [4.139, 8.991, 5.456], [8.044, 7.796, 12.152], [2.807, 0.575, 11.7], [6.831, 3.127, 11.033], [2.056, 1.378, 8.925], [2.882, 4.441, 12.615], [9.437, 8.15, 9.928], [5.718, 1.058, 14.142], [6.581, 6.863, 10.138], [5.339, 3.51, 13.069], [10.001, 4.523, 10.459], [3.448, 1.964, 12.137], [1.498, 8.148, 5.326], [10.365, 4.466, 8.914], [9.538, 2.99, 12.741], [6.758, 9.815, 5.696], [2.825, 8.132, 7.537], [5.807, 3.464, 9.816], [8.307, 6.558, 8.207], [2.994, 7.885, 5.929], [3.955, 8.088, 9.974], [2.728, 0.524, 10.078], [4.031, 3.46, 12.116], [8.932, 0.849, 6.746], [0.2, 7.956, 12.362], [9.318, 9.075, 5.428], [3.603, 5.219, 7.007], [0.397, 2.699, 6.998], [4.455, 2.186, 7.393], [5.073, 0.924, 6.556], [4.467, 3.955, 10.607], [0.711, 5.222, 11.268], [5.297, 2.321, 8.792], [10.45, 8.149, 7.536], [1.056, 3.74, 8.107], [5.38, 7.858, 12.213], [9.045, 8.014, 8.365], [8.076, 9.159, 7.787], [2.052, 5.646, 25.614], [1.669, 3.011, 17.946], [9.048, 5.646, 25.611], [7.505, 0.182, 18.009], [7.392, 4.703, 20.124], [3.805, 5.742, 21.579], [0.064, 7.399, 19.999], [7.178, 0.795, 21.529], [9.041, 2.837, 25.67], [2.047, 0.396, 25.62], [0.299, 1.688, 25.248], [0.303, 0.434, 23.664], [9.098, 3.321, 20.329], [9.054, 9.525, 24.151], [9.053, 0.397, 25.622], [0.298, 3.16, 23.862], [3.8, 6.936, 25.246], [7.192, 3.614, 15.735], [2.095, 7.773, 18.288], [5.549, 8.086, 25.673], [7.267, 6.037, 21.588], [5.545, 0.395, 25.607], [1.86, 8.691, 20.089], [7.308, 0.429, 23.664], [2.051, 4.273, 24.143], [9.132, 4.52, 22.013], [2.033, 4.558, 22.02], [9.322, 3.627, 18.246], [5.764, 3.465, 20.089], [5.567, 9.832, 22.051], [9.045, 4.271, 24.144], [7.286, 5.682, 23.664], [0.367, 5.913, 21.538], [3.859, 0.469, 21.546], [10.256, 3.288, 15.741], [5.543, 4.276, 24.147], [2.052, 2.838, 25.671], [1.056, 5.864, 16.571], [2.05, 8.088, 25.672], [10.286, 9.935, 14.304], [2.117, 9.87, 22.035], [5.384, 1.886, 21.398], [7.304, 8.406, 23.861], [9.044, 1.734, 21.78], [5.545, 5.644, 25.625], [8.578, 9.6, 21.876], [3.788, 0.427, 23.659], [0.4, 4.622, 20.054], [5.551, 9.517, 24.143], [5.542, 2.836, 25.671], [0.17, 9.713, 20.67], [3.801, 8.402, 23.854], [0.265, 2.113, 20.002], [3.795, 1.686, 25.24], [2.021, 3.317, 20.04], [3.797, 3.15, 23.846], [5.182, 9.207, 15.476], [7.299, 6.935, 25.248], [0.303, 8.406, 23.851], [0.304, 5.683, 23.659], [7.292, 3.156, 23.852], [0.47, 0.91, 21.621], [0.303, 6.94, 25.242], [2.052, 9.524, 24.145], [3.804, 5.679, 23.662], [5.595, 8.54, 19.931], [4.737, 7.236, 18.634], [5.378, 7.034, 21.387], [7.295, 1.69, 25.242], [9.055, 8.086, 25.674], [3.814, 4.38, 20.085], [7.435, 2.145, 19.81], [4.513, 4.198, 15.598], [6.699, 10.285, 19.881], [5.215, 7.774, 16.879], [10.452, 2.674, 17.272], [5.654, 3.829, 18.14], [2.295, 1.89, 21.507], [2.69, 0.857, 17.75], [3.514, 1.408, 15.881], [3.546, 7.103, 16.207], [0.183, 8.572, 16.809], [3.786, 9.463, 20.157], [1.047, 0.922, 16.564], [3.771, 10.024, 17.472], [10.02, 10.129, 16.137], [7.472, 7.579, 20.159], [1.634, 10.413, 18.815], [6.322, 6.368, 16.361], [5.934, 4.478, 16.461], [2.242, 7.034, 21.276], [5.608, 4.562, 21.985], [6.126, 1.166, 16.944], [8.869, 9.304, 18.934], [9.127, 8.485, 20.469], [1.705, 8.209, 14.743], [9.094, 7.022, 21.9], [1.742, 7.384, 16.541], [8.204, 9.814, 16.268], [5.077, 0.544, 15.594], [9.493, 1.503, 13.268], [6.311, 8.983, 17.919], [3.508, 1.778, 19.121]]}, "structure_after_r2SCAN": {"cell_angstrom": [10.5, 10.5, 31.0], "elements": "Si Si O O O Si O Si Si O O Si O O Si O O O O O O Si O O Si Si Si Si O O O Si O O O O Si O Si O O O O O Si O O O Si O O Si O Si O O Si O O O Si O Si O O O O O Si O Si O O O O Hf O Hf O Hf O O Hf O Hf Hf O O Hf O O O Hf O Hf O Hf O O O Hf O Hf O Hf Hf O Hf O O O O O O O O O O O O Hf O O O O Hf Hf O O Hf O O O Hf Hf Hf O Hf O O Hf O O O O O Ta Mo O O Mo O O O O O O Ta O O O Mo O O O O Mo O O Mo O Mo O O O", "tags": "0110110001000111101101101011110110011101111111001001001110100000110001002121111122221222211212122111112211122121112121212212121212222122211122111111111111111111111111111111111", "positions_angstrom": [[5.265, 9.789, 6.382], [7.541, 5.782, 9.383], [1.163, 5.933, 13.748], [4.364, 3.748, 6.787], [8.635, 5.362, 10.516], [1.321, 4.707, 12.746], [2.082, 4.79, 7.437], [4.171, 7.804, 8.395], [0.012, 1.104, 7.109], [3.716, 9.816, 12.064], [4.382, 6.175, 8.115], [0.307, 8.926, 6.117], [2.952, 1.602, 7.592], [9.155, 0.93, 17.539], [9.402, 8.371, 11.533], [8.157, 3.708, 13.224], [6.571, 5.555, 12.406], [5.263, 8.869, 7.759], [9.678, 3.059, 11.133], [9.407, 9.966, 11.752], [6.665, 4.502, 8.908], [3.942, 8.285, 11.599], [1.791, 2.93, 9.33], [0.81, 10.486, 6.22], [10.277, 0.179, 12.899], [8.231, 9.89, 6.354], [1.461, 7.449, 13.317], [6.668, 7.019, 11.758], [1.301, 0.421, 12.402], [2.76, 7.468, 12.342], [0.596, 0.721, 8.607], [6.759, 3.952, 12.47], [0.409, 3.53, 13.34], [3.448, 6.298, 5.746], [4.139, 8.991, 5.456], [8.052, 7.743, 12.17], [2.766, 0.555, 11.715], [6.835, 3.12, 11.043], [2.056, 1.378, 8.925], [2.878, 4.372, 12.66], [9.437, 8.132, 9.936], [5.53, 0.806, 14.27], [6.586, 6.855, 10.137], [5.353, 3.455, 13.11], [9.998, 4.498, 10.463], [3.461, 1.911, 12.175], [1.498, 8.148, 5.326], [10.365, 4.466, 8.914], [9.512, 2.972, 12.757], [6.758, 9.815, 5.696], [2.825, 8.132, 7.537], [5.812, 3.457, 9.823], [8.307, 6.558, 8.207], [2.994, 7.885, 5.929], [3.931, 8.073, 9.978], [2.711, 0.532, 10.095], [4.04, 3.406, 12.154], [8.932, 0.849, 6.746], [0.209, 7.917, 12.385], [9.318, 9.075, 5.428], [3.603, 5.219, 7.007], [0.397, 2.699, 6.998], [4.455, 2.186, 7.393], [5.073, 0.924, 6.556], [4.475, 3.921, 10.647], [0.713, 5.159, 11.298], [5.297, 2.321, 8.792], [10.45, 8.149, 7.536], [1.056, 3.74, 8.107], [5.382, 7.873, 12.197], [9.045, 8.014, 8.365], [8.076, 9.159, 7.787], [1.975, 5.438, 25.781], [1.544, 2.845, 18.106], [8.971, 5.438, 25.777], [7.424, -0.131, 18.089], [7.301, 4.498, 20.291], [3.717, 5.512, 21.741], [-0.019, 7.16, 20.146], [7.09, 0.561, 21.669], [8.964, 2.628, 25.837], [1.97, 0.187, 25.787], [0.222, 1.479, 25.415], [0.226, 0.226, 23.831], [9.016, 3.092, 20.513], [8.978, 9.317, 24.317], [8.976, 0.189, 25.789], [0.221, 2.952, 24.029], [3.723, 6.727, 25.413], [7.008, 3.302, 15.777], [1.96, 7.575, 18.352], [5.473, 7.877, 25.84], [7.177, 5.822, 21.748], [5.468, 0.187, 25.773], [1.788, 8.451, 20.158], [7.231, 0.22, 23.831], [1.974, 4.065, 24.31], [9.052, 4.302, 22.184], [1.954, 4.338, 22.189], [9.214, 3.414, 18.423], [5.681, 3.243, 20.25], [5.498, 9.61, 22.209], [8.968, 4.063, 24.311], [7.209, 5.474, 23.831], [0.296, 5.696, 21.694], [3.771, 0.23, 21.72], [10.159, 3.138, 15.895], [5.466, 4.067, 24.314], [1.975, 2.63, 25.838], [0.881, 5.771, 16.545], [1.973, 7.88, 25.839], [10.255, 9.925, 14.34], [2.032, 9.648, 22.207], [5.28, 1.647, 21.54], [7.228, 8.198, 24.028], [8.974, 1.494, 21.95], [5.468, 5.435, 25.792], [8.514, 9.38, 22.032], [3.711, 0.218, 23.826], [0.32, 4.399, 20.224], [5.474, 9.309, 24.31], [5.466, 2.628, 25.838], [0.109, 9.465, 20.814], [3.724, 8.194, 24.02], [0.184, 1.883, 20.169], [3.718, 1.478, 25.407], [1.941, 3.086, 20.183], [3.72, 2.942, 24.012], [5.067, 8.935, 15.626], [7.222, 6.727, 25.415], [0.226, 8.198, 24.018], [0.228, 5.475, 23.826], [7.216, 2.948, 24.018], [0.394, 0.663, 21.77], [0.226, 6.731, 25.409], [1.975, 9.316, 24.312], [3.727, 5.471, 23.829], [5.511, 8.309, 20.06], [4.585, 7.022, 18.782], [5.277, 6.805, 21.519], [7.219, 1.481, 25.409], [8.978, 7.878, 25.841], [3.729, 4.153, 20.246], [7.345, 1.952, 20.042], [4.338, 3.903, 15.777], [6.634, 10.057, 20.002], [5.104, 7.486, 17.026], [10.343, 2.491, 17.417], [5.594, 3.509, 18.283], [2.218, 1.652, 21.645], [2.599, 0.65, 17.882], [3.37, 1.164, 16.032], [3.445, 6.852, 16.308], [0.152, 8.487, 16.831], [3.703, 9.238, 20.316], [0.929, 0.772, 16.74], [3.678, 9.803, 17.626], [9.921, 10.012, 16.179], [7.375, 7.373, 20.349], [1.539, 10.204, 18.953], [6.179, 6.041, 16.536], [5.795, 4.155, 16.585], [2.17, 6.807, 21.392], [5.523, 4.344, 22.161], [6.022, 0.861, 17.05], [8.8, 9.028, 19.062], [9.058, 8.257, 20.625], [1.692, 8.119, 14.788], [9.02, 6.804, 22.047], [1.65, 7.245, 16.571], [8.137, 9.545, 16.35], [4.925, 0.267, 15.73], [9.417, 1.476, 13.256], [6.24, 8.683, 18.049], [3.402, 1.575, 19.244]]}, "run_times": ["melt and quench of 2 cells with the learned potential PET-MAD, 64 runs (175 atoms): 2,414 to 6,155 s each on 4 vCPUs (AMD EPYC, Intel Xeon).", "r²SCAN relaxation, 128 runs (175 atoms): 132 to 1,248 s each on 16 vCPUs (AMD EPYC, Intel Xeon).", "HSE06 single point, 4 runs (175 atoms): 655 to 1,782 s each on 16 vCPUs (AMD EPYC, Intel Xeon)."]}